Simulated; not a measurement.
{"property": "hyperfine couplings of a paramagnetic defect, as ESR and ENDOR would see them", "host": "tetragonal SrTiO₃", "formula": "SrTiO3", "defect": "Tc on a site of Ti", "symbol": "Tc_Ti", "charge": -1, "spin_S": "1", "method": "Every coupling is calculated by DFT, and not measured, in the plane-wave PAW program VASP 6.6.1 (a patched build), with the tensors as in Szász, Hornos, Marsman and Gali (Phys. Rev. B 88, 075202). Each is under its method's name: the screened hybrid HSE06; DD-PBE0, an unscreened hybrid with a share of 1/ε∞ = 0.177 of exact exchange (with ε∞ from r²SCAN in our DFT code); the meta-GGA r²SCAN; or the GGA PBEsol. With less exact exchange a trapped carrier tends to spread further. The cell has 130 sites, on r²SCAN's lattice from our DFT code, with the Γ point alone, a cutoff of 400 eV and the PAW files O, Sr_sv_GW, Tc_sv_GW and Ti_sv. The starting structure and the spin came from an earlier search over sites, shapes and spins, in r²SCAN and HSE06 in our DFT code. HSE06 relaxed it at that spin, aiming at forces under 0.05 eV/Å. Each method was then made self-consistent at that one structure and spin, from HSE06's orbitals. The contact term includes VASP's perturbative term for the core's polarisation at O, Tc and Ti, which VASP finds with a GGA's potential in every method. No zero-field splitting is given, since this method can't give one for spins on heavier atoms or on separate anions. The calculation is scalar-relativistic, with no spin–orbit coupling, and so has no g shift and no orbital term. It has no vibrations either. Nuclear spins, moments and abundances are from EasySpin's table, after Stone (IAEA INDC(NDS)-0658 and 0650).", "lab_check": "For transition-metal guests' own nuclei, the method missed its check against 28 measured couplings: HSE06's median error in a coupling's size was 39%, with 8 within 30%. DD-PBE0's was 39%, r²SCAN's 51% and PBEsol's 48%. Even the 16 d³ and d⁵ ions of V to Fe, which have little orbital moment, were all too small in size in HSE06, by 30 to 57%. The 5 d⁷ and d⁸ ions of Co, Ni and Cu, whose orbital term is left out, were all too large, by 15 to 216%. For nuclei other than transition-metal guests' own, the method passed its check against 73 measured couplings of 45 centres: HSE06's median error in a coupling's size was 7%, with 65 within 30%. DD-PBE0's was 7%, r²SCAN's 10% and PBEsol's 19%. HSE06's median error in 16 measured quadrupole couplings' sizes was 8%, and 58 of 71 centres had the point group of their source's model. Signs weren't checked, and many of the measured values were read from abstracts or from others' tables. Another 8 measured centres have no finished calculation.", "known_error": "In tests in HSE06 on a few centres, the largest coupling of the atom with the most spin changed by up to 7% in a cell twice as large (5 centres, in SiC, AlN, Si₃N₄ and HfO₂), by up to 3% with a higher cutoff and finer grids (9 centres), and by under 1% when relaxed further (10). In the first two of those tests, weaker couplings changed by up to 11% and 6%. All of those were at the Γ point. For five more centres in smaller cells of InGaZnO₄, In₂O₃ and ZnO, three of them at a mean-value point, the higher cutoff and finer grids changed none by over 4%. In narrower gaps the spin reaches further, and the errors are larger: for Se⁺ in Si, in PBEsol, 512 sites on a mesh changed the nearest Si's coupling by about 20%, and a weaker one by over a factor of two. Each PAW file was tested on a few small radicals or free ions, against all-electron X2C in PySCF in the same functional, with the coupling's operator by our own code. Each isotope below has VASP's error in a for the worst test with s-like spin, and for the worst with pure p or d spin, whose a comes from polarisation alone, where there was such a test. Those errors are percentages of the all-electron HSE06 value, and a positive one lies on the side away from zero. With p or d spin, much of r²SCAN's and PBEsol's difference from HSE06 in a is this error in the core's treatment, so b and the atoms' spins compare the functionals more fairly. The field gradients weren't tested in that way. Quadrupole couplings of B, Zn, Ga, Ge and In may be somewhat off. Searching 47 defects again, with three times the random moves, found a state that was over 0.1 eV lower at 5 of their 154 stable charges (3%), all in oxides.", "definitions": "Couplings are for H = S·A·I, with the state's whole spin S, and include the sign of the isotope's magnetic moment. The isotropic part a is the contact term. The axial part b is half of the dipolar principal value of largest size, so an axial tensor has a + 2b along its axis and a − b across it. At g = 2, 28.0 MHz splits a line by 1 mT. Vzz is the electric field gradient's principal value of largest size, and η is |Vxx − Vyy|/|Vzz|. In the methods other than HSE06, b and Vzz are from the principal values whose axes lie nearest to HSE06's. An atom's spin is the net spin, in electrons, of all the space that is nearer to it than to any other atom, so a vacancy's is shared among its neighbours. The parts by angular momentum are those within its PAW sphere, which misses much of a diffuse orbital and can take in some of a neighbour's. Places are in Å from the defect's middle. They and the axes are in the Cartesian frame of the primitive cell below. A small v is a vacancy.", "notes": ["Spin lies in the d shell of Tc. Except in high-spin d⁵ and octahedral d³, the missing orbital term can change its couplings by up to a factor of three, or even their sign.", "In the search for starts, HSE06's perfect cell of this host gained energy by distorting, so some of the distortion here may be the host's own."], "structure_in_HSE06": {"in_words": "One Tc lies on a 6-fold site of Ti, with 6 O at 1.98 to 2.02 Å.", "atoms_as_element_x_y_z_spin": ["Tc 0.00 0.00 0.00 1.72", "O -1.31 1.49 0.01 0.10", "O 1.31 -1.49 -0.01 0.10", "O -1.51 -1.33 0.00 0.06", "O 1.51 1.33 0.00 0.06", "O 0.00 0.02 -2.02 0.05", "O 0.01 -0.02 2.02 0.05", "Sr 0.01 -2.77 1.96 0.00", "Sr -0.01 2.78 -1.96 0.00", "Sr 0.00 -2.77 -1.98 0.00", "Sr 2.78 0.00 1.96 0.00", "Sr -2.78 0.01 -1.96 0.00", "Sr -0.01 2.78 1.97 0.00", "Sr 2.78 0.00 -1.97 0.00", "Sr -2.78 0.02 1.97 0.00"]}, "spin_on_all_atoms_by_element": {"HSE06": {"O": 0.47, "Sr": 0.0, "Tc": 1.72, "Ti": -0.18}, "DD-PBE0": {"O": 0.48, "Sr": 0.0, "Tc": 1.68, "Ti": -0.16}, "r²SCAN": {"O": 0.51, "Sr": 0.0, "Tc": 1.7, "Ti": -0.2}, "PBEsol": {"O": 0.5, "Sr": 0.01, "Tc": 1.37, "Ti": 0.12}}, "isotopes": {"⁹⁹Tc": {"I": "9/2", "γ/2π_MHz/T": 9.629, "Q_barn": -0.129, "natural_abundance_percent": 0.0, "tests_on_radicals": {"with pure d spin": {"all_electron_a_in_HSE06_MHz": -621, "VASP's_error_percent": {"HSE06": 1, "r²SCAN": 2, "PBEsol": 0}}}}, "¹⁷O": {"I": "5/2", "γ/2π_MHz/T": -5.774, "Q_barn": -0.0256, "natural_abundance_percent": 0.038, "tests_on_radicals": {"with s-like spin": {"all_electron_a_in_HSE06_MHz": -275, "VASP's_error_percent": {"HSE06": 3, "r²SCAN": 15, "PBEsol": 6}}, "with pure p spin": {"all_electron_a_in_HSE06_MHz": -58.8, "VASP's_error_percent": {"HSE06": 5, "r²SCAN": 69, "PBEsol": 19}}, "VASP's_error_in_b_in_HSE06_percent": 2}}, "⁴⁷Ti": {"I": "5/2", "γ/2π_MHz/T": -2.404, "Q_barn": 0.302, "natural_abundance_percent": 7.44, "tests_on_radicals": {"with pure d spin": {"all_electron_a_in_HSE06_MHz": 54.8, "VASP's_error_percent": {"HSE06": 21, "r²SCAN": -7}}, "with s-like spin": {"all_electron_a_in_HSE06_MHz": -40.1, "VASP's_error_percent": {"HSE06": -18, "r²SCAN": 28, "PBEsol": -20}}, "VASP's_error_in_b_in_HSE06_percent": 6}}}, "about_the_shells": "No symmetry was imposed on the runs. The approximate point group has those of the crystal's operations that keep the nearby atoms within 0.07 Å (0.2 Å in a flexible network, if its bonds match), and the main spins and their couplings within 15%, in HSE06 or on a mesh if one was run. Spins and tensors are averaged over it, since the supercell and its k-point often have less symmetry than the defect. Where they split like nuclei by more than that, the group found is too low. A shell is the nuclei of one element that lie about as far from the defect's middle and whose principal values match within about 5% of the largest, by symmetry or by chance. Its values are their mean, and its place, neighbours and axis are those of one of them. Only the defect's own atoms, those with the most spin and the most strongly coupled are given, and none that lies nearly as close to the defect's image in the next cell. The values are for one frozen structure, whose spin can be gathered on fewer atoms than ESR finds. A real centre that hops or tunnels between like distortions shows their average, and one on another of the host's sites may differ.", "approximate_point_group": "C2h", "shells": [{"nucleus": "⁹⁹Tc", "count": 1, "role": "the defect's own and the one with the most spin in HSE06", "place_Å": "0.00 0.00 0.00", "neighbours": "6 O at 1.98 to 2.02 Å", "spin_on_each_atom": {"HSE06": 1.719, "DD-PBE0": 1.683, "r²SCAN": 1.696, "PBEsol": 1.368}, "spin_in_its_sphere_in_HSE06": {"s": 0.006, "p": 0.005, "d": 1.646, "f": 0.001}, "isotropic_a_MHz": {"HSE06": -383, "DD-PBE0": -367, "r²SCAN": -378, "PBEsol": -222}, "core's_part_of_a_in_HSE06_MHz": -84.0, "axial_b_MHz": {"HSE06": 43.7, "DD-PBE0": 40.7, "r²SCAN": 31.5, "PBEsol": 39.1}, "principal_values_in_HSE06_MHz": [-427, -427, -296], "axis_of_b_in_HSE06": "-0.68 0.73 0.00", "quadrupole_coupling_eQVzz/h_MHz": {"HSE06": -20.8, "DD-PBE0": -18.2, "r²SCAN": -11.9, "PBEsol": -15.3}, "η_in_HSE06": 0.13}, {"nucleus": "¹⁷O", "count": 2, "place_Å": "-1.31 1.49 0.01", "from_the_nearest_atom_with_the_most_spin_Å": 1.98, "neighbours": "1 Ti at 1.93 Å, 1 Tc at 1.98 Å and 2 Sr at 2.68 to 2.69 Å", "spin_on_each_atom": {"HSE06": 0.095, "DD-PBE0": 0.098, "r²SCAN": 0.102, "PBEsol": 0.106}, "spin_in_its_sphere_in_HSE06": {"p": 0.047}, "isotropic_a_MHz": {"HSE06": 0.55, "DD-PBE0": 0.69, "r²SCAN": -4.28, "PBEsol": 1.5}, "core's_part_of_a_in_HSE06_MHz": 4.34, "axial_b_MHz": {"HSE06": 3.27, "DD-PBE0": 3.33, "r²SCAN": 3.21, "PBEsol": 3.42}, "principal_values_in_HSE06_MHz": [7.1, -3.23, -2.23], "axis_of_b_in_HSE06": "-0.66 0.75 0.00", "quadrupole_coupling_eQVzz/h_MHz": {"HSE06": -2.37, "DD-PBE0": -2.29, "r²SCAN": -2.27, "PBEsol": -1.91}, "η_in_HSE06": 0.0}, {"nucleus": "¹⁷O", "count": 2, "place_Å": "0.01 -0.02 2.02", "from_the_nearest_atom_with_the_most_spin_Å": 2.02, "neighbours": "1 Ti at 1.86 Å, 1 Tc at 2.02 Å and 4 Sr at 2.75 to 2.80 Å", "spin_on_each_atom": {"HSE06": 0.052, "DD-PBE0": 0.053, "r²SCAN": 0.056, "PBEsol": 0.048}, "spin_in_its_sphere_in_HSE06": {"p": 0.026}, "isotropic_a_MHz": {"HSE06": 0.6, "DD-PBE0": 0.69, "r²SCAN": -2.35, "PBEsol": 1.31}, "core's_part_of_a_in_HSE06_MHz": 2.47, "axial_b_MHz": {"HSE06": 2.05, "DD-PBE0": 2.04, "r²SCAN": 2.05, "PBEsol": 1.6}, "principal_values_in_HSE06_MHz": [4.71, -1.77, -1.13], "axis_of_b_in_HSE06": "0.00 0.00 1.00", "quadrupole_coupling_eQVzz/h_MHz": {"HSE06": -2.05, "DD-PBE0": -2.02, "r²SCAN": -2.06, "PBEsol": -1.86}, "η_in_HSE06": 0.08}, {"nucleus": "¹⁷O", "count": 2, "place_Å": "-1.51 -1.33 0.00", "from_the_nearest_atom_with_the_most_spin_Å": 2.01, "neighbours": "1 Ti at 1.87 Å, 1 Tc at 2.01 Å and 2 Sr at 2.70 to 2.71 Å", "spin_on_each_atom": {"HSE06": 0.057, "DD-PBE0": 0.058, "r²SCAN": 0.06, "PBEsol": 0.052}, "spin_in_its_sphere_in_HSE06": {"p": 0.032}, "isotropic_a_MHz": {"HSE06": 0.03, "DD-PBE0": 0.2, "r²SCAN": -2.91, "PBEsol": 1.05}, "core's_part_of_a_in_HSE06_MHz": 2.96, "axial_b_MHz": {"HSE06": 2.34, "DD-PBE0": 2.3, "r²SCAN": 2.27, "PBEsol": 1.79}, "principal_values_in_HSE06_MHz": [4.7, -2.59, -2.04], "axis_of_b_in_HSE06": "0.75 0.66 0.00", "quadrupole_coupling_eQVzz/h_MHz": {"HSE06": -2.03, "DD-PBE0": -2.0, "r²SCAN": -2.05, "PBEsol": -1.85}, "η_in_HSE06": 0.16}, {"nucleus": "⁴⁷Ti", "count": 2, "place_Å": "-2.76 -2.73 0.00", "from_the_nearest_atom_with_the_most_spin_Å": 3.88, "neighbours": "6 O at 1.87 to 2.00 Å", "spin_on_each_atom": {"HSE06": -0.043, "DD-PBE0": -0.039, "r²SCAN": -0.037, "PBEsol": -0.002}, "spin_in_its_sphere_in_HSE06": {"s": -0.001, "p": -0.001, "d": -0.043}, "isotropic_a_MHz": {"HSE06": -0.42, "DD-PBE0": -0.32, "r²SCAN": 0.34, "PBEsol": 0.46}, "core's_part_of_a_in_HSE06_MHz": -1.41, "axial_b_MHz": {"HSE06": -0.54, "DD-PBE0": -0.54, "r²SCAN": -0.53, "PBEsol": -0.35}, "principal_values_in_HSE06_MHz": [-1.49, 0.29, -0.04], "axis_of_b_in_HSE06": "0.77 -0.63 0.00", "quadrupole_coupling_eQVzz/h_MHz": {"HSE06": -13.9, "DD-PBE0": -13.4, "r²SCAN": -12.8, "PBEsol": -11.6}, "η_in_HSE06": 0.32}, {"nucleus": "⁴⁷Ti", "count": 2, "place_Å": "2.77 -2.74 -0.02", "from_the_nearest_atom_with_the_most_spin_Å": 3.9, "neighbours": "6 O at 1.92 to 1.99 Å", "spin_on_each_atom": {"HSE06": 0.026, "DD-PBE0": 0.031, "r²SCAN": 0.033, "PBEsol": 0.052}, "spin_in_its_sphere_in_HSE06": {"d": 0.026}, "isotropic_a_MHz": {"HSE06": 1.28, "DD-PBE0": 1.34, "r²SCAN": 1.0, "PBEsol": 1.64}, "core's_part_of_a_in_HSE06_MHz": 0.73, "axial_b_MHz": {"HSE06": -0.14, "DD-PBE0": -0.17, "r²SCAN": -0.22, "PBEsol": -0.27}, "principal_values_in_HSE06_MHz": [1.45, 1.38, 0.99], "axis_of_b_in_HSE06": "-0.63 0.78 0.00", "quadrupole_coupling_eQVzz/h_MHz": {"HSE06": 2.6, "DD-PBE0": 2.3, "r²SCAN": 1.92, "PBEsol": 1.42}, "η_in_HSE06": 0.93}, {"nucleus": "¹⁷O", "count": 4, "place_Å": "-2.77 -2.77 1.98", "from_the_nearest_atom_with_the_most_spin_Å": 4.39, "neighbours": "2 Ti at 1.92 to 1.98 Å and 3 Sr at 2.74 to 2.78 Å", "spin_on_each_atom": {"HSE06": 0.001, "DD-PBE0": 0.001, "r²SCAN": 0.001, "PBEsol": 0.001}, "spin_in_its_sphere_in_HSE06": {"p": 0.004}, "isotropic_a_MHz": {"HSE06": -0.67, "DD-PBE0": -0.62, "r²SCAN": -0.64, "PBEsol": -0.28}, "core's_part_of_a_in_HSE06_MHz": 0.35, "axial_b_MHz": {"HSE06": -0.36, "DD-PBE0": -0.36, "r²SCAN": -0.37, "PBEsol": -0.22}, "principal_values_in_HSE06_MHz": [-1.4, -0.32, -0.29], "axis_of_b_in_HSE06": "0.69 0.69 -0.22", "quadrupole_coupling_eQVzz/h_MHz": {"HSE06": -1.1, "DD-PBE0": -0.96, "r²SCAN": -0.85, "PBEsol": -0.52}, "η_in_HSE06": 0.1}, {"nucleus": "¹⁷O", "count": 4, "place_Å": "-1.31 -1.48 3.95", "from_the_nearest_atom_with_the_most_spin_Å": 4.42, "neighbours": "2 Ti at 1.91 to 2.00 Å and 2 Sr at 2.65 to 2.71 Å", "spin_on_each_atom": {"HSE06": 0.002, "DD-PBE0": 0.002, "r²SCAN": 0.001, "PBEsol": 0.001}, "spin_in_its_sphere_in_HSE06": {"p": 0.004}, "isotropic_a_MHz": {"HSE06": -0.57, "DD-PBE0": -0.53, "r²SCAN": -0.56, "PBEsol": -0.23}, "core's_part_of_a_in_HSE06_MHz": 0.32, "axial_b_MHz": {"HSE06": -0.35, "DD-PBE0": -0.35, "r²SCAN": -0.36, "PBEsol": -0.22}, "principal_values_in_HSE06_MHz": [-1.27, -0.23, -0.21], "axis_of_b_in_HSE06": "-0.17 -0.18 0.97", "quadrupole_coupling_eQVzz/h_MHz": {"HSE06": -1.09, "DD-PBE0": -0.95, "r²SCAN": -0.85, "PBEsol": -0.51}, "η_in_HSE06": 0.06}], "agreement_between_methods": {"about": "Each is against HSE06. The overlap is 1 − Σ|s − s′|/Σ(|s| + |s′|) over all atoms, and is 1 where their spins are the same. The counts and the mean are over the shells above that have a principal value of 5 MHz or more in HSE06, and the mean is of the changes' sizes, in the principal value whose axis lies nearest to that of HSE06's largest.", "DD-PBE0": {"overlap_of_the_atoms'_spins": 0.98, "shells_with_the_same_sign_of_a": "2 of 2", "same_strongest_shell": true, "mean_change_in_the_largest_principal_value_percent": 4}, "r²SCAN": {"overlap_of_the_atoms'_spins": 0.97, "shells_with_the_same_sign_of_a": "1 of 2", "same_strongest_shell": true, "mean_change_in_the_largest_principal_value_percent": 37}, "PBEsol": {"overlap_of_the_atoms'_spins": 0.84, "shells_with_the_same_sign_of_a": "2 of 2", "same_strongest_shell": true, "mean_change_in_the_largest_principal_value_percent": 28}}, "host_crystal": {"space_group": "I4/mcm", "primitive_cell_Å": ["-5.5178 0.0000 0.0000", "0.0000 -5.5178 0.0000", "2.7589 2.7589 3.9129"], "supercell_matrix": [[-2, 1, 0], [-1, -1, 1], [2, 1, 3]], "nearest_image_Å": 12.3}, "run_times": ["a rough start in PBEsol or PBEsol+U, an HSE06 relaxation, and the couplings in HSE06 and then in the three other methods, in VASP (130 atoms): 9,775 s on 16 vCPUs (AMD EPYC)."]}